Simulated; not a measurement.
{"formula": "YScGeSe", "space_group": "R3m", "property": "Bader charges", "method": {"name": "r²SCAN, with Bader's analysis of the density", "program": "our DFT code", "known_error": "In our tests on over 100 crystals, our DFT code's and VASP's mean charges of an element differed by 0.01 e in the median, and by about 0.3 e at most, in perchlorates, where our DFT code's match a calculation with all the electrons."}, "notes": ["A Bader charge is not an oxidation state: in a salt it's usually smaller, and in an alloy it also counts how the atoms share the space.", "Our own script averages the atoms' charges, and gives any maximum of the density on a bond between two like atoms of a non-metal or metalloid to those atoms.", "Electrons between the atoms, as in an electride, count as an atom's unless the density has a maximum there."], "structure": {"cell": {"a": 4.007, "c": 19.845}, "sites": [["Y", "3a", 0, 0, 0], ["Sc", "3a", 0, 0, 0.4903], ["Ge", "3a", 0, 0, 0.7505], ["Se", "3a", 0, 0, 0.2412]], "relaxed_in": "r²SCAN", "starting_structure": "a calculated one from the Alexandria database"}, "values": {"mean_charges_e": {"Y": 1.75, "Sc": 1.63, "Ge": -1.95, "Se": -1.44}, "mean_basin_volumes_Å3": {"Y": 15.8, "Sc": 11.8, "Ge": 32.5, "Se": 31.9}}, "ground_state": {"method": "r²SCAN", "program": "our DFT code", "energy_above_hull_meV_per_atom": 23, "magnetic_order": "none"}, "run_times": {"this_property": ["Our DFT code, r²SCAN single point with Bader charges (4 atoms, 2,704 k-points): 28 s on 4 vCPUs (AMD EPYC)."]}}